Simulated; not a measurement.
{"formula": "Li2GeO3", "space_group": "Cmc2_1", "property": "the elastic constants, and the bulk, shear and Young's moduli", "method": {"name": "small strains, starting from the crystal as relaxed in PBEsol", "program": "our DFT code", "run_in": "PBEsol", "as_run": ["Our DFT code strained the relaxed crystal, in PBEsol."], "in_general": "The cell is strained slightly along each independent direction, its atoms are relaxed, and the elastic constants are read from the stresses, in the ground state's own method and magnetic order. The moduli are Hill's means for a dense polycrystal at 0 K. They say how a perfect crystal gives at first, and nothing of when it yields or breaks. Our DFT code, VASP or ABINIT gives the forces and stresses, and our own scripts fit the constants to them. Outside our DFT code they also relax the atoms, and they correct VASP's stress for its cutoff."}, "notes": ["Our DFT code strained the relaxed crystal, in PBEsol."], "values": {"bulk_modulus_in_GPa": 72, "shear_modulus_in_GPa": 41, "Young's_modulus_in_GPa": 104}, "structure": {"cell": {"a": 9.609, "b": 5.463, "c": 4.854}, "sites": [["Li", "8b", 0.1753, 0.158, 0], ["Ge", "4a", 0, 0.3208, 0.4909], ["O", "4a", 0, 0.3636, 0.8645], ["O", "8b", 0.1537, 0.1812, 0.3977]], "relaxed_in": "PBEsol", "starting_structure": "a measured one from the Crystallography Open Database"}, "notes_on_the_results": {"notes": ["Elastic constants in GPa (atoms relaxed under strains of about 1%, x along a and y in the plane of a and b): C₁₁ = 128, C₁₂ = 45.6, C₁₃ = 47.6, C₂₂ = 116, C₂₃ = 44.5, C₃₃ = 127, C₄₄ = 51.4, C₅₅ = 43.4, C₆₆ = 35.2.", "A polycrystal, by Hill's mean: bulk modulus 71.8 GPa, shear modulus 41.2 GPa, Young's modulus 104 GPa, Poisson's ratio 0.26."]}, "run_times": {"this_calculation": ["Our DFT code, PBEsol relaxation in a fixed cell for the elastic constants, 7 runs (12 atoms, 144 k-points): from 10 s (1 step) to 2.3 min (6 steps) on 4 vCPUs (Intel Xeon), summing to 9.9 min."]}}